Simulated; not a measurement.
{"formula": "Mg5CdS6", "space_group": "C2/m", "property": "Seebeck coefficient against doping and temperature", "of": {"carriers": "holes"}, "method": {"name": "Boltzmann equation at a constant relaxation time, on HSE06's bands with spin–orbit coupling, as our own script fitted them to its levels and r²SCAN's", "program": "The DFT code and BoltzTraP2 26.3.1"}, "notes": ["BoltzTraP2 interpolated the bands from 490 k-points that symmetry leaves distinct, and misses further points near the edges by about 1 meV.", "Each mass is that of one parabolic band with as many holes and the same conductivity or Seebeck coefficient.", "The values without an axis are for grains of all orientations side by side. In so low a symmetry the axes are the conductivity's principal ones, which are found anew at each doping and temperature.", "While one sign of carrier conducts, the coefficient depends on how the relaxation time changes with energy, and not on its length. The second set of values has scattering in proportion to the density of states, which in doped crystals missed measurements by more, nearly always falling short, and sometimes had the wrong sign.", "Doping only moves the Fermi level in the static crystal's bands, which is crude at 10²¹ per cm³. Phonon drag and polarons are left out, and whether the crystal can be so doped or so heated isn't calculated.", "The remaining notes are on the crystal's structure and ground state.", "The gap in r²SCAN is typically 20 to 30% too narrow, by our tests."], "caution": "Some of these results are doubtful; see the notes after them.", "values": {"net_doping_per_cm3": [1e+18, 1e+19, 1e+20, 1e+21], "seebeck_coefficient_microvolt_per_K": {"300 K": [472, 279, 122, 95], "600 K": [629, 433, 258, 144], "900 K": [733, 535, 344, 183]}, "seebeck_coefficient_with_scattering_by_density_of_states_microvolt_per_K": {"300 K": [411, 220, 63, -40], "600 K": [515, 318, 134, 3], "900 K": [596, 398, 206, 51]}, "seebeck_coefficient_by_axis_microvolt_per_K": {"best conducting": {"300 K": [474, 280, 120, 68], "600 K": [608, 412, 232, 113], "900 K": [701, 504, 313, 154]}, "second": {"300 K": [460, 267, 115, 117], "600 K": [640, 445, 276, 187], "900 K": [755, 558, 368, 216]}, "third": {"300 K": [484, 292, 152, 136], "600 K": [708, 512, 337, 165], "900 K": [795, 597, 403, 203]}}, "conductivity_over_relaxation_time_1e18_per_ohm_m_s": {"300 K": [0.045, 0.44, 4.2, 30], "600 K": [0.036, 0.36, 3.4, 25], "900 K": [0.027, 0.27, 2.6, 22]}, "conductivity_over_relaxation_time_by_axis_1e18_per_ohm_m_s": {"best conducting": {"300 K": [0.091, 0.91, 8.7, 49], "600 K": [0.07, 0.69, 6.4, 39], "900 K": [0.046, 0.46, 4.3, 32]}, "second": {"300 K": [0.029, 0.29, 2.4, 21], "600 K": [0.023, 0.23, 2.1, 18], "900 K": [0.019, 0.19, 1.8, 17]}, "third": {"300 K": [0.013, 0.13, 1.3, 20], "600 K": [0.015, 0.15, 1.6, 18], "900 K": [0.016, 0.16, 1.6, 16]}}, "fermi_level_below_the_valence_band_top_eV": {"300 K": [-0.08, -0.01, 0.08, 0.23], "600 K": [-0.22, -0.1, 0.03, 0.19], "900 K": [-0.42, -0.24, -0.06, 0.15]}, "conductivity_mass_in_electron_masses": {"300 K": [0.63, 0.64, 0.68, 0.95], "600 K": [0.78, 0.79, 0.84, 1.1], "900 K": [1.0, 1.1, 1.1, 1.3]}, "seebeck_mass_in_electron_masses": {"300 K": [0.85, 0.86, 1.0, 3.4], "600 K": [1.4, 1.5, 1.7, 2.9], "900 K": [2.1, 2.1, 2.2, 2.8]}, "highest_power_factor_over_relaxation_time_1e10_W_per_m_K2_s": {"300 K": 27, "600 K": 52, "900 K": 72}, "doping_at_that_power_factor_per_cm3": {"300 K": 1e+21, "600 K": 1e+21, "900 K": 1e+21}, "seebeck_coefficient_at_that_power_factor_microvolt_per_K": {"300 K": 95, "600 K": 144, "900 K": 183}, "with_a_coefficient_of_at_least_100_microvolt_per_K": {"highest_power_factor_over_relaxation_time_1e10_W_per_m_K2_s": {"300 K": 25}, "doping_at_that_power_factor_per_cm3": {"300 K": 8e+20}, "seebeck_coefficient_at_that_power_factor_microvolt_per_K": {"300 K": 101}}, "gap_of_these_bands_eV": 3.06}, "structure": {"cell": {"a": 6.436, "b": 11.143, "c": 6.434, "beta": 109.52}, "sites": [["Mg", "2a", 0, 0, 0], ["Mg", "4g", 0, 0.3349, 0], ["Mg", "4h", 0, 0.1674, 0.5], ["Cd", "2d", 0, 0.5, 0.5], ["S", "4i", 0.244, 0, 0.7561], ["S", "8j", 0.2448, 0.1704, 0.2466]], "relaxed_in": "r²SCAN", "starting_structure": "a calculated one from the Alexandria database"}, "ground_state": {"method": "r²SCAN", "program": "dft", "energy_above_hull_meV_per_atom": 26, "magnetic_order": "none"}, "notes_on_the_results": {"notes": ["The bands are r²SCAN's, corrected by a fit to HSE06's own levels at 40 k-points. Near the edges the fit misses a point that is left out of it by about 2 meV, on average.", "The bands have a gap of 3.06 eV, against a gap of 2.65 eV in r²SCAN with spin–orbit coupling.", "Within 0.3 eV of their top, the valence bands have maxima at the zone-boundary point k = (0, 1, 0) (one valley), at a point near k = (0.1, 0.29, −0.32) (4 valleys, 0.20 eV lower), at a point near k = (0.22, 0, 0.22) (2 valleys, 0.21 eV lower), at a point near k = (0.32, 0.35, −0.12) (4 valleys, 0.21 eV lower) and further off at other points. Here k is in the reciprocal axes of the conventional cell. Valleys with a barrier of under 15 meV between them count as one.", "The highest power factor is sought among the dopings of 10¹⁷ to 10²¹ per cm³ that give the coefficient the carriers' own sign, and leave the Fermi level within 0.5 eV of the gap. At 300, 600 and 900 K it is still rising at one of those limits. At 300 K its coefficient is under 100 μV/K in size, so the carriers' own conduction of heat would leave a poor thermoelectric."], "on_the_method": {"known_error": "In our only tests with gaps over 1 eV in r²SCAN, on three oxides and TiCoSb, whose gaps reach 2.2 eV, it fell short of all 14 measured coefficients, typically by a third."}}, "run_times": {"this_property": ["r²SCAN+SOC single point with band energies, 7 runs (12 atoms, 36 k-points): from 8 s (bands at 10 k-points) to 41 s (bands at 85 k-points) on 16 vCPUs, summing to 2.4 min.", "Gaussian-process model of a hybrid's correction to the bands, 3 runs: 1 to 2 s each on 4 vCPUs (Intel Xeon), summing to 5 s.", "HSE06+SOC single point with band energies, 2 runs (12 atoms, 3×3×3 k-mesh, light settings): 2.5 min (bands at 18 k-points) and 3.0 min (bands at 12 k-points) on 16 vCPUs.", "BoltzTraP2, band interpolation and Boltzmann transport (12 atoms, 7 bands, 490 irreducible k-points): 6 s on 4 vCPUs (Intel Xeon).", "BoltzTraP2, band interpolation and search for valleys (12 atoms, 7 bands, 490 irreducible k-points): 4 s on 4 vCPUs (Intel Xeon).", "Together these used 2.1 vCPU-hours."]}}